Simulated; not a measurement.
{"formula": "Cs2SnVCl6", "space_group": "Fm-3m", "property": "band gap", "method": {"name": "HSE06, without phonons or spin–orbit coupling, but for the values that name the coupling", "program": "dft", "known_error": "In our tests on 44 magnetic insulators of 3d metals, HSE06 missed the measured gap, mostly an edge of absorption, by 0.7 eV on average, and was usually too wide."}, "notes": ["Whether the gap is direct is judged in the zone of the magnetic cell, which is twice as large as the crystal's primitive cell and folds its bands.", "Excitations within a partly filled d shell can absorb light far below this gap.", "That is with the moments along c, and is only an estimate, since a magnet's band edges may be other states in the two methods.", "The remaining notes are on the crystal's structure and ground state.", "r²SCAN+U+rVV10 can choose the wrong magnetic order, or give one to a crystal that really has none."], "structure": {"cell": {"a": 10.536}, "sites": [["Cs", "8c", 0.25, 0.25, 0.25], ["Sn", "4a", 0, 0, 0], ["V", "4b", 0.5, 0.5, 0.5], ["Cl", "24e", 0.2632, 0, 0]], "relaxed_in": "r²SCAN+U+rVV10 (U = 1 eV on V)", "starting_structure": "a calculated one from the Alexandria database"}, "values": {"band_gap_eV": 3.47, "gap_type": "indirect", "least_direct_gap_eV": 3.53, "band_gap_with_spin_orbit_eV": 3.38, "sizes_of_the_largest_moments_within_atomic_spheres_μB": {"V": 2.51}}, "ground_state": {"method": "r²SCAN+U+rVV10", "program": "dft", "energy_above_hull_meV_per_atom": 33, "band_gap_eV": 2.64, "band_gap_with_spin_orbit_eV": 2.55, "magnetic_order": "antiferromagnetic"}, "notes_on_the_results": {"notes": ["The gap with spin–orbit coupling is HSE06's, less the 0.09 eV that the coupling takes from the gap in r²SCAN+U+rVV10 on this structure.", "The remaining notes are on the crystal's structure and ground state.", "The spins lie 7.5 Å or more apart and hardly couple, so they would be paramagnetic at all but the lowest temperatures."]}, "run_times": {"this_property": ["HSE06 single point with band energies (20 atoms, 16 k-points, bands at 5 k-points, spin-polarised): 61 s on 16 vCPUs (Intel Xeon)."]}}